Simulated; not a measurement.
{"material": "amorphous Mo₆₀B₄₀", "nominal_atomic_percent": {"B": 40.0, "Mo": 60.0}, "how_its_cells_were_made": "The learned potential PET-MAD-S 1.6 cooled 6 melts of about 100 atoms (starting temperature 3600 to 3900 K) at 98 to 110 K/ps, with its pressure corrected to DFT's, to 45% of their starting temperature, and then to 300 K in a few ps. VASP, in r²SCAN at one k-point, without spin, then relaxed each glass's atoms and volume at 0 K. So fast a quench leaves more disorder than a real glass has, and the composition may really crystallise or unmix.", "cells": 6, "density": {"method": "The volume that VASP's r²SCAN gave after the learned potential's quench.", "known_error": "Against 31 measured amorphous metals it was 3% high on average, and its root-mean-square error in a change was 9%.", "g_per_cm3": 8.61}, "resistivity": {"method": "Calculated by the Kubo–Greenwood formula, in r²SCAN without spin, by our plane-wave PAW DFT code, at 500 eV on a shifted 3×3×3 mesh. The formula's delta function is broadened to a half-width of 0.1 eV at 1/e of its height. The cells' conductivities are averaged over the axes and then over the cells. The structure is VASP's relaxed one, with no thermal motion, so the temperature enters only by the Fermi function. Spin–orbit coupling, localisation beyond the cell, and a real sample's impurities, voids and surfaces are left out.", "known_error": "It narrowly missed our bar on 93 measured amorphous metals with under 40% of Mn, Fe and Co. It was about 10% low on average, and the root-mean-square error of the logarithm was 26% (32% among films), against 53% for one constant. By a split made afterwards, the 71 that are based on transition metals give 21% against 28%, with 83% of clearly different pairs in the right order, where our bar is 85%. All ten that measure over 300 µΩ cm came out at 0.4 to 0.7 of that. Only one of the 93 held nitrogen, and none was a boride or phosphide of an early transition metal.", "numerical_tests": "In tests on other cells, a 4×4×4 mesh moved seven resistivities by −2 to +7%. In PBEsol, 200 atoms moved three glasses' by about 1%, and raised a better conductor's by 19%. Our own sum on VASP's matrix elements agreed within 3% in three cells, in r²SCAN and PBEsol.", "cautions": ["Some of these results are doubtful; see the notes after them."], "at_300_k_microohm_cm": 146.0, "its_standard_error_over_the_cells": 5.0, "by_cell_microohm_cm": {"1": 143.0, "2": 141.0, "3": 167.0, "4": 145.0, "5": 150.0, "6": 133.0}, "at_other_broadenings_microohm_cm": {"0.05 eV": 153.0, "0.2 eV": 142.0, "0.4 eV": 137.0}, "notes_on_the_results": {"cautions": ["In cells 2 and 3, the program found no broadening at which the conductivity is level at 300 K.", "Among the checked alloys that were calculated at 100 to 200 µΩ cm, one constant did as well as this method (22%), so a small difference from another such alloy may not be real."]}}, "thermal_conductivity": {"method": "The electrons' part is from the same Kubo–Greenwood sums, in r²SCAN without spin, by our plane-wave PAW DFT code. The vibrations' part is by the harmonic theory of Allen and Feldman, in r²SCAN without spin, by our plane-wave PAW DFT code. That relaxed the atoms of cells 1 and 2 again, and found the force constants by perturbation theory, at 500 eV and Γ with the levels smeared by 0.2 eV. They were interpolated to 4×4×4 wavevectors, and the theory's delta function was given a standard deviation of 0.78 to 0.79 meV. The structure is frozen at every temperature. Anharmonicity and the long free paths of sound waves are left out.", "known_error": "It failed our check on 17 totals from laboratories, with a root-mean-square error of the logarithm of 44%, against 42% for a guess from one resistivity for all. Without one paper's three Fe–Sn films, whose values are indirect, those are 27 and 39%. By a split made afterwards, the seven non-magnetic ones, all bulk glasses of Zr or Pd, give 9 and 15%, but are too few to judge by. The electrons' part has the resistivity's error. In five non-magnetic glasses the vibrations' part was 0.4 to 0.8 of what the measured total leaves after the Wiedemann–Franz law. Only room temperature was compared.", "total_at_300_k_w_per_m_k": 5.64, "electrons_part_at_300_k_w_per_m_k": 4.93, "their_lorenz_number_v2_per_k2": 2.4e-08, "vibrations_part_at_300_k_w_per_m_k": 0.71, "total_by_temperature_w_per_m_k": {"100 K": 2.18, "150 K": 3.11, "200 K": 3.97, "250 K": 4.81, "300 K": 5.64, "400 K": 7.3, "500 K": 9.0, "600 K": 10.7}}, "thermopower": {"method": "The same Kubo–Greenwood sums, in r²SCAN without spin, by our plane-wave PAW DFT code.", "known_error": "It isn't converged in the mesh or the broadening, and halving or doubling that flipped its sign in about a third of 270 alloys. In three papers' nine glasses, eight of them based on Ca or Ga, its sign was right, and its root-mean-square error was 4 µV/K, against 6 for guessing zero. It didn't follow their changes with composition.", "at_300_k_microvolt_per_k": -2.8, "its_standard_error_over_the_cells": 1.0, "at_other_broadenings_microvolt_per_k": {"0.05 eV": -5.0, "0.2 eV": -1.5}}, "density_of_states": {"method": "Our sums over the same levels, in r²SCAN without spin, by our plane-wave PAW DFT code, each broadened by exp(−x²/s²) with s = 0.15 eV, and counting both spins.", "known_error": "It wasn't checked against measurements. A measured Sommerfeld coefficient is larger than the bare one, by the electrons' coupling to vibrations and spins.", "at_the_fermi_level_per_ev_and_atom": 0.48, "bare_sommerfeld_coefficient_mj_per_k2_and_mole_of_atoms": 1.1, "by_depth_below_the_fermi_level_per_ev_and_atom": {"0.5 eV": 0.51, "1 eV": 0.57, "1.5 eV": 0.65, "2 eV": 0.72, "2.5 eV": 0.77, "3 eV": 0.8, "3.5 eV": 0.81, "4 eV": 0.8, "4.5 eV": 0.69, "5 eV": 0.55, "5.5 eV": 0.44, "6 eV": 0.33, "6.5 eV": 0.17, "7 eV": 0.19, "7.5 eV": 0.21, "8 eV": 0.09}}, "thermodynamics": {"method": "Our harmonic sums over the modes of cells 1 and 2, in r²SCAN without spin, by our plane-wave PAW DFT code, at constant volume and with no part for electrons or spins.", "known_error": "They weren't checked against measurements. They leave out anharmonicity, expansion, the glass transition and the configurational entropy.", "heat_capacity_j_per_g_k": {"100 K": 0.153, "150 K": 0.22, "200 K": 0.266, "250 K": 0.299, "300 K": 0.322, "400 K": 0.351, "500 K": 0.368, "600 K": 0.378}, "vibrational_entropy_at_300_k_j_per_k_and_mole_of_atoms": 22.0, "zero_point_energy_mev_per_atom": 60.0}, "run_times": ["r²SCAN ground state and Kubo–Greenwood sums in our DFT code, 6 runs (100 atoms): 113 to 130 s each on 16 vCPUs (AMD EPYC).", "r²SCAN relaxation, perturbation theory and Allen–Feldman sums in our DFT code, 2 runs (100 atoms): 413 to 464 s each on 16 vCPUs (AMD EPYC)."]}